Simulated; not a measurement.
{"formula": "La10Ge3Bi3", "space_group": "P-62m", "property": "orbital make-up of the electronic states", "method": {"name": "r²SCAN, with Löwdin's projections of the states", "program": "our DFT code", "known_error": "In our tests on 61 crystals, our DFT code and VASP agreed within 0.05 eV on a centre and 1 point on a share nine times in ten, but another choice of orbitals often changes a share by 10 to 60% of itself, and typically moves a centre by 0.1 eV, or by 0.3 for an early metal's d and 0.7 for a metal's p."}, "notes": ["Our DFT code projects the states on free atoms' orbitals, made orthogonal by Löwdin's method, and our own script averages over energy, so counts and shares are approximate.", "A shell's centre is the mean energy of the middle 80% of its filled states, over all its element's atoms, and its marks are the means around their 10% and 90% points. Its count includes its share of the bonds, so a formally empty shell has one too.", "Energies are from the Fermi level, and states are counted down to −12 eV, or −17 for La 5d, Ge 4s, Ge 4p, Bi 6s and Bi 6p. A shell may have gaps between its marks, so its centre is a mean and needn't be a level. Weight in a distant band can pull a mark far out, and the centre too.", "Densities of states are of both spins, and are converged to about 5%, except beside narrow peaks and in dips. Those at the Fermi level are averaged over about 0.1 eV, so beside a steep edge they take in its tail.", "The rest of the states lies in shells that aren't named, such as most elements' outer s, or in no orbital, as between the atoms. Most metals' empty p shells aren't projected on, so their neighbours' counts and shares take in part of that weight.", "The d shell of La is wide enough to take in part of the neighbours' states, so its weight in the filled states and at the Fermi level can be too high.", "The f shell of La is empty in the free atom, so its count is mixed in from other states, and its weight in the filled states and at the Fermi level depends much on the projection.", "These states are calculated without spin–orbit coupling, which would split Bi 6p.", "The remaining notes are on the crystal's structure and ground state.", "r²SCAN can give a metal moments that are too large, or that the real one lacks, and can choose the wrong order."], "structure": {"cell": {"a": 9.438, "c": 6.796}, "sites": [["La", "3f", 0.2519, 0, 0], ["La", "3g", 0.7473, 0, 0.5], ["La", "4h", "1/3", "2/3", 0.2343], ["Ge", "3f", 0.6183, 0, 0], ["Bi", "3g", 0.3893, 0, 0.5]], "relaxed_in": "r²SCAN", "starting_structure": "a calculated one from the Alexandria database"}, "values": {"filled_shells": {"La 5d": {"electrons_per_atom": 2.1, "centre_eV": -1.53, "lower_mark_eV": null, "upper_mark_eV": -0.2}, "La 4f": {"electrons_per_atom": 0.1, "centre_eV": -1.3, "lower_mark_eV": -3.5, "upper_mark_eV": -0.2}, "Ge 4s": {"electrons_per_atom": 1.4, "centre_eV": -7.7, "lower_mark_eV": -7.9, "upper_mark_eV": -7.0}, "Ge 4p": {"electrons_per_atom": 3.0, "centre_eV": -1.49, "lower_mark_eV": -2.8, "upper_mark_eV": -0.8}, "Bi 6s": {"electrons_per_atom": 1.5, "centre_eV": -10.93, "lower_mark_eV": -11.1, "upper_mark_eV": -10.6}, "Bi 6p": {"electrons_per_atom": 3.5, "centre_eV": -2.56, "lower_mark_eV": -3.3, "upper_mark_eV": -1.3}}, "states_at_the_fermi_level_per_eV_per_atom": 0.65, "mean_states_per_eV_per_atom_in_ranges_from_the_fermi_level": {"−1.5 to 0 eV": 0.85, "−0.3 to 0 eV": 0.9, "0 to 0.3 eV": 0.68, "0 to 1.5 eV": 1.14}, "shares_at_the_fermi_level_percent": {"La 5d": 77, "La 4f": 7, "Ge 4p": 5, "Bi 6p": 3, "the rest": 8}, "states_at_the_fermi_level_per_eV_per_atom_of_its_element": {"La 5d": 0.79, "La 4f": 0.068, "Ge 4s": 0.008, "Ge 4p": 0.16, "Bi 6s": 0.009, "Bi 6p": 0.11}}, "ground_state": {"method": "r²SCAN", "program": "our DFT code", "energy_above_hull_meV_per_atom": 72, "magnetic_order": "ferromagnetic"}, "notes_on_the_results": {"notes": ["Part of La 5d lies far down, among the s bands, which pull its lower mark down to −5.2 eV, so that isn't given as a value.", "Within 1.5 eV of the Fermi level the density of states, per eV and atom and averaged over about 0.1 eV, is highest (2.36) at the upper end of that range. Within 1.5 eV of the Fermi level it is lowest (0.44) at −0.60 eV."]}, "run_times": {"this_property": ["Our DFT code, r²SCAN single point with density of states (16 atoms, 150 k-points, 640-point k-mesh for the density of states, spin-polarised): 8.2 min on 16 vCPUs (Intel Xeon)."]}}